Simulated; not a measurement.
{"subject": "Diffusion of one W adatom on Ta(110) with Mn in a quarter of its top layer", "series": ["Adatoms on Ta(110) with Mn in a quarter of its top layer, in which the adatom changes", "W adatoms on Ta(110), with a solute in a quarter of its top layer, in which the solute changes"], "substrate": "The cell has Mn₄Ta₆₀ and one adatom, in 11.37 × 11.37 Å at 109°, and is 22.4 Å high. It was cut from the bcc crystal (a = 3.281 Å in PBEsol), with close-packed rows along x, and its lowest 32 atoms are held. The added element's arrangement is a chosen model, p(2×2), and wasn't compared with others, such as mixed, clustered or misfitted ones. In PBEsol the slab's moments of over 0.3 μB are all parallel. The clean slab was relaxed in each semilocal method, also from one random shake, after which it distorted by up to 0.16 Å in RPBE (which lowers the cell by 0.10 eV). Each method keeps its own lowest structure, and the others' began from r²SCAN+rVV10's. The lowest site's slab was also relaxed without its adatom. That found nothing lower in r²SCAN+rVV10 and RPBE. It ended under that clean slab, by 0.03 eV in PBEsol (with atoms moved by up to 0.1 Å). So there adsorption energies count from that reconstructed layer, which this cell's size may select, and whose arrangement the site may or may not share. The clean surface's other values, the changes from it and the names of places are of the first structure. No other reconstruction was tried, whatever the real face does.", "method": {"PBEsol": "Plane-wave PAW in the DFT code, with a cutoff of 420 eV (the middle of a smooth one), 3 × 3 k-points centred on Γ, Gaussian smearing of 0.15 eV extrapolated to zero, and a dipole correction. Spin is collinear, with a free moment. Each site and saddle is converged to 0.03 eV/Å on DFT's own forces, and each saddle's DFT curvature along its path is negative or nearly zero, unless a doubt says otherwise. Forces had an SCF tolerance of 1e-6 eV an atom, which is looser than the default. Each energy had the default, and the program's search for lower electronic states. In a magnetic slab that search keeps the order of the slab's moments.", "r²SCAN+rVV10": "Converged in the same way at its own lattice constant (+0.4%), with a cutoff of 510 eV. PBEsol's points didn't give its barriers, so it had a search of its own, from those paths.", "RPBE": "Converged in the same way at its own lattice constant (+1.8%), with a cutoff of 420 eV. Its points began at PBEsol's, and it had no search of its own for other sites or paths.", "search": "The learned potential PET-OMat-S v1.0.0, corrected to this case's 49 PBEsol points, proposed the structures. From 13 unlike places it found 4 sites and traced 8 paths between sites, and 6 exchanges with one surface atom, of which DFT followed the lowest if it came within about 0.6 eV of the hops. Every energy here is DFT's, but which sites a saddle joins, and the stability of each point in other directions, rest on that corrected potential.", "left_out": "The energies have no zero-point or thermal part, and no spin–orbit coupling. The cell is neutral, and the surface has no defects but those named."}, "known_errors": ["No measurement on a strained, capped, alloyed or partly covered metal was compared. Against 87 measured barriers on flat faces, mostly of metals, r²SCAN+rVV10's median error is 26% (0.08 eV), more often too high than too low, which misses our mark of 20%. Between cases that share an adatom or a substrate and differ by over 0.1 eV, it has the right order in 169 of 186 pairs, with a mean error of 47% of the mean difference. The measurements have errors too, and those of different laboratories sometimes differ severalfold. On the 67 that all three have, the median errors are 25% in r²SCAN+rVV10, 26% in PBEsol and 19% in RPBE.", "Against 26 measured adsorption energies of metal atoms, nearly all on metals, r²SCAN+rVV10's median error is 26% (0.53 eV; always guessing the measured median gives 15%), and it binds too strongly in 21. That misses our mark of 10%.", "A harder search from other starts, begun on another potential, was made for 24 random cases of this sort. It changed none of 31 barriers by over 0.03 eV, and 2 more had a value in only one of the searches. Rearranged structures are only met by chance, and it met one over 0.1 eV below the usual search's lowest in 1 of those cases. In one its lowest site was 1.6 eV (20%) higher.", "In 15 random cases on flat metals, two more layers with a finer k-mesh and more vacuum changed barriers by a mean of 0.01 eV (2% of their mean size) and at most 0.03 eV, and adsorption energies by a mean of 0.04 eV (1% or less of their mean size) and at most 0.14 eV. In 1 case the larger cell gave no barrier. In one more the two cells' lowest sites were unlike structures, 2.8 eV apart.", "In 11 random cases on flat metals, a wider cell changed barriers by a mean of 0.01 eV (3% of their mean size) and at most 0.07 eV, and adsorption energies by a mean of 0.04 eV (1% of their mean size) and at most 0.11 eV. In one more the two cells' lowest sites were unlike structures, 1.1 eV apart."], "meanings": "An adsorption energy is from the clean slab and the free atom, and is negative where the atom binds. A barrier for hopping is the highest saddle on the lowest route that was found from the adatom's lowest site to a copy of it, less that site's energy. A structure counts as rearranged, and not as a site, if an atom of the slab has left its place, or if the adatom lies over 2 Å below where it would touch the slab from above (by covalent radii). In an exchange the adatom takes a surface atom's place, and that atom becomes the adatom. Its barrier also counts from the lowest site.", "doubts": ["Some of these results are doubtful; see the notes after them."], "energies_eV": {"barrier for hopping, in the easiest direction": {"PBEsol": 2.065, "r²SCAN+rVV10": 1.544, "RPBE": 1.527}, "barrier for exchange with a surface atom": {"PBEsol": 0.343, "r²SCAN+rVV10": 0.778, "RPBE": 0.404}, "adsorption energy": {"PBEsol": -7.89, "r²SCAN+rVV10": -6.695, "RPBE": -6.288}}, "agreement_between_methods": ["The barrier for hopping spans 0.538 eV among these 3 methods, or 31% of their mean size.", "The adsorption energy spans 1.602 eV among these 3 methods, or 23% of their mean size.", "Of the easiest hop and exchange, exchange is lower in PBEsol, r²SCAN+rVV10 and RPBE.", "They agree on the sign of each energy that more than one of them gives."], "rates_per_second": {"about": "At 25, 100, 250 and 400 °C, for crossing one copy of that saddle from the site that its barrier counts from, by transition-state theory with no tunnelling or recrossing. Every method takes PBEsol's prefactors, which treat the adatom alone, on a held slab, as a quantum harmonic oscillator. The prefactors haven't been checked against measurements, and an error of 0.1 eV in a barrier changes a rate 49-fold at 25 °C and 5.6-fold at 400 °C.", "hopping, in the easiest direction": {"prefactor": "3.0e12, 3.0e12, 3.0e12, 3.0e12 (from vibrations of 3.4, 3.5 and 4.1 THz at the site, and 3.2 and 5.1 THz across the saddle)", "PBEsol": "3.8e-23, 3.9e-16, 3.9e-8, 1.0e-3", "r²SCAN+rVV10": "2.4e-14, 4.2e-9, 4.0e-3, 8.3e0", "RPBE": "4.7e-14, 7.2e-9, 5.9e-3, 1.1e1", "fastest_over_slowest": "1.2e9, 1.8e7, 1.5e5, 1.1e4"}, "exchange with a surface atom": {"prefactor": "3.0e12, 3.0e12, 3.0e12, 3.0e12 (assumed to be that for hopping in the easiest direction, so these rates may be tenfold off or more)", "PBEsol": "4.8e6, 7.1e7, 1.5e9, 8.2e9", "r²SCAN+rVV10": "2.1e-1, 9.4e1, 9.7e4, 4.5e6", "RPBE": "4.5e5, 1.1e7, 3.9e8, 2.9e9", "fastest_over_slowest": "2.3e7, 7.5e5, 1.6e4, 1.8e3"}}, "routes_in_PBEsol": {"barrier for hopping, in the easiest direction": "Routes of this height span the whole plane. On the corrected potential one of them has 4 moves, of 3.3, 1.1, 1.5 and 0.3 Å, and advances by (-5.7, 0.0) Å.", "barrier for exchange with a surface atom": "On the corrected potential the Mn atom that is pushed out ends 2.9 Å from where the adatom was."}, "sites_and_saddles_in_PBEsol": {"lowest site": {"place": "0.3 Å from a long bridge (the lattice's own site)", "nearest_neighbours_A": "1 Mn at 2.21, 1 Ta at 2.56, 2 Ta at 2.63", "height_over_the_clean_slab's_outermost_atom_A": 1.19, "most_displaced_atom_of_the_slab": "Mn, by 0.36 Å", "adatom's_Bader_charge_e": -0.54, "adatom's_Hirshfeld_moment_muB_along_the_top_layer's": -0.01, "change_in_the_work_function_eV": -0.17, "atoms_around_the_adatom_A": "W 0.00 0.00 0.00; Mn -0.97 -1.37 -1.45; Ta 1.32 1.87 -1.13; Ta -1.66 1.69 -1.15; Ta 2.14 -1.00 -1.15; Ta 0.17 0.24 -3.18; Ta -3.67 -1.08 -1.18; Ta 0.20 -3.82 -1.18"}, "saddle of the hop": {"energy_over_the_lowest_site_eV": 2.065, "place": "a short bridge", "nearest_neighbours_A": "1 Ta at 2.39, 1 Ta at 2.42", "height_over_the_clean_slab's_outermost_atom_A": 1.81, "most_displaced_atom_of_the_slab": "Mn, by 0.31 Å", "adatom's_Bader_charge_e": -0.46, "adatom's_Hirshfeld_moment_muB_along_the_top_layer's": 0.22, "change_in_the_work_function_eV": -0.26, "adatom's_rough_share_of_the_motion_along_the_path": 0.85, "atoms_around_the_adatom_A": "W 0.00 0.00 0.00; Ta -0.55 1.40 -1.86; Ta 0.52 -1.47 -1.85; Ta 2.27 1.07 -1.69; Mn -2.26 -1.21 -1.89; Ta -3.41 1.43 -1.77"}, "saddle of the exchange": {"energy_over_the_lowest_site_eV": 0.343, "nearest_neighbours_A": "1 Mn at 2.18, 1 Ta at 2.47, 1 Ta at 2.74, 1 Ta at 2.78", "height_over_the_clean_slab's_outermost_atom_A": 0.49, "most_displaced_atom_of_the_slab": "Mn, by 1.18 Å, with its neighbours 1 W at 2.18, 1 Ta at 2.32, 1 Ta at 2.41, 1 Ta at 2.56, 1 Ta at 2.61 Å", "adatom's_Bader_charge_e": -0.61, "adatom's_Hirshfeld_moment_muB_along_the_top_layer's": 0.0, "change_in_the_work_function_eV": 0.01, "adatom's_rough_share_of_the_motion_along_the_path": 0.28, "atoms_around_the_adatom_A": "W 0.00 0.00 0.00; Mn -0.31 2.02 -0.75; Ta 0.98 -2.22 -0.44; Ta -0.95 -0.43 -2.53; Ta -2.02 -1.86 -0.41; Ta 2.74 0.90 -0.46; Ta -2.92 0.87 -0.43; Ta 1.84 -0.50 -2.63; Ta 0.96 2.21 -2.79; Ta 1.77 3.57 -0.46; Ta -2.01 2.28 -2.65; Ta -0.12 -3.17 -2.72; Ta 3.77 -1.78 -0.48"}, "end of the exchange": {"nearest_neighbours_A": "1 Mn at 2.29, 1 Ta at 2.57, 1 Ta at 2.77, 2 Ta at 2.86, 1 Ta at 2.95", "height_over_the_clean_slab's_outermost_atom_A": -0.08, "most_displaced_atom_of_the_slab": "Mn, by 2.16 Å, with its neighbours 1 W at 2.29, 1 Ta at 2.32, 2 Ta at 2.52 Å", "place": "in the place of the atom that it pushed out", "adatom's_Bader_charge_e": -0.55, "adatom's_Hirshfeld_moment_muB_along_the_top_layer's": -0.02, "change_in_the_work_function_eV": -0.1, "atoms_around_the_adatom_A": "W 0.00 0.00 0.00; Mn 1.11 1.56 1.25; Ta -0.79 -1.12 -2.17; Ta 1.12 1.59 -1.97; Ta -2.85 0.23 0.11; Ta 1.17 -2.61 0.11; Ta -1.70 -2.41 0.11; Ta 3.02 0.36 0.15; Ta -0.67 2.97 0.15; Ta 2.06 -1.08 -2.07; Ta -1.71 1.58 -2.07; Ta 2.27 3.22 0.11"}}, "in_the_other_searches": {"r²SCAN+rVV10": {"lowest site": {"place": "0.4 Å from a long bridge (the lattice's own site)", "nearest_neighbours_A": "1 Mn at 2.22, 1 Ta at 2.59, 2 Ta at 2.69", "size_of_the_adatom's_moment_muB": 0.01}, "saddle of the easiest hop": {"place": "a short bridge", "nearest_neighbours_A": "1 Ta at 2.42, 1 Ta at 2.43", "size_of_the_adatom's_moment_muB": 0.78}}}, "clean_surface": {"work_function_eV": {"PBEsol": 4.61, "r²SCAN+rVV10": 4.64, "RPBE": 4.35}, "top_layer's_d_band_centre_from_the_Fermi_level_eV": {"PBEsol": {"Mn": -0.12, "Ta": 1.07}}, "largest_Hirshfeld_moment_of_an_atom_muB": {"PBEsol": 0.92, "r²SCAN+rVV10": 3.57, "RPBE": 3.35}}, "free_atom": {"moment_muB": {"PBEsol": 6.0, "r²SCAN+rVV10": 6.0, "RPBE": 6.0}, "note": "Each is that method's lowest state, while the real atom has 4 unpaired electrons (by ASE's table)."}, "notes_on_the_results": {"doubts": ["PBEsol converged on a lower minimum than the one given, which the search's last paths don't include, so it may have missed a lower site.", "The clean slab takes another structure in RPBE than in r²SCAN+rVV10, so their values are for unlike surfaces."]}, "run_times": ["r²SCAN+rVV10 relaxation of a bulk metal in the DFT code (1 atoms): 12 s on 8 vCPUs (AMD EPYC).", "r²SCAN+rVV10 relaxation of a clean slab (64 atoms): 1,336 s on 16 vCPUs (AMD EPYC).", "PBEsol relaxation of a bulk metal in the DFT code (1 atoms): 8 s on 8 vCPUs (AMD EPYC).", "PBEsol relaxation of a clean slab, 2 runs (64 atoms): 191 to 4,022 s each on 16 vCPUs (AMD EPYC).", "search for sites and paths on the learned potential PET-OMat-S v1.0.0 (65 atoms): 274 s on 8 vCPUs (AMD EPYC).", "PBEsol single points that steer the search in the DFT code, 11 runs (65 atoms): 1,175 to 4,880 s each on 16 vCPUs (AMD EPYC, AMD EPYC 9755, Intel Xeon, Intel Xeon 6975P-C).", "search for sites and paths on the learned potential PET-OMat-S v1.0.0, corrected to the DFT points so far, 11 runs (65 atoms): 168 to 923 s each on 8 vCPUs (AMD EPYC, Intel Xeon).", "PBEsol points that settle a minimum, and its search for lower states, in the DFT code, 3 runs (65 atoms): 1,183 to 2,884 s each on 16 vCPUs (AMD EPYC, Intel Xeon).", "PBEsol points that settle a saddle, and its search for lower states, in the DFT code, 3 runs (65 atoms): 1,828 to 4,490 s each on 16 vCPUs (AMD EPYC).", "search for sites and paths on the learned potential PET-OMat-S v1.0.0, corrected to the DFT points so far (65 atoms): 414 s on 16 vCPUs (AMD EPYC).", "PBEsol single point of a clean slab, with the search for lower states, in the DFT code (64 atoms): 3,346 s on 16 vCPUs (Intel Xeon).", "PBEsol states of a free atom in the DFT code (1 atoms): 13 s on 8 vCPUs (AMD EPYC).", "PBEsol single points for the adatom's vibrations in the DFT code, 2 runs (65 atoms): 922 to 1,607 s each on 16 vCPUs (AMD EPYC, Intel Xeon).", "r²SCAN+rVV10 single point of a clean slab, with the search for lower states, in the DFT code (64 atoms): 1,137 s on 16 vCPUs (AMD EPYC).", "r²SCAN+rVV10 states of a free atom in the DFT code (1 atoms): 32 s on 8 vCPUs (AMD EPYC).", "r²SCAN+rVV10 points that settle a minimum, and its search for lower states, in the DFT code, 3 runs (65 atoms): 94 to 188 s each on one H100.", "r²SCAN+rVV10 points that settle a saddle, and its search for lower states, in the DFT code, 2 runs (65 atoms): 2,587 to 8,846 s each on 16 vCPUs (AMD EPYC, Intel Xeon).", "RPBE relaxation of a bulk metal in the DFT code (1 atoms): 9 s on 8 vCPUs (AMD EPYC).", "RPBE relaxation of a clean slab, 2 runs (64 atoms): 156 to 1,514 s each on 16 vCPUs (AMD EPYC).", "RPBE single point of a clean slab, with the search for lower states, in the DFT code (64 atoms): 2,235 s on 16 vCPUs (AMD EPYC).", "RPBE states of a free atom in the DFT code (1 atoms): 13 s on 8 vCPUs (AMD EPYC).", "RPBE points that settle a minimum, and its search for lower states, in the DFT code (65 atoms): 5,118 s on 16 vCPUs (AMD EPYC).", "RPBE points that settle a saddle, and its search for lower states, in the DFT code, 2 runs (65 atoms): 2,315 to 5,919 s each on 16 vCPUs (AMD EPYC, Intel Xeon).", "PBEsol points that settle a saddle, and its search for lower states, in the DFT code (65 atoms): 70 s on one H100.", "r²SCAN+rVV10 points that settle a saddle, and its search for lower states, in the DFT code, 2 runs (65 atoms): 157 to 256 s each on one H100.", "r²SCAN+rVV10 single points that steer the search in the DFT code, 7 runs (65 atoms): 43 to 90 s each on one H100.", "RPBE points that settle a saddle, and its search for lower states, in the DFT code (65 atoms): 129 s on one H100.", "PBEsol points that settle a minimum, and its search for lower states, in the DFT code (65 atoms): 261 s on one H100.", "PBEsol relaxation of a clean slab (64 atoms): 26 s on one H100.", "PBEsol single point of a clean slab, with the search for lower states, in the DFT code (64 atoms): 46 s on one H100.", "r²SCAN+rVV10 relaxation of a clean slab (64 atoms): 31 s on one H100.", "r²SCAN+rVV10 single point of a clean slab, with the search for lower states, in the DFT code (64 atoms): 42 s on one H100.", "RPBE relaxation of a clean slab (64 atoms): 32 s on one H100.", "RPBE single point of a clean slab, with the search for lower states, in the DFT code (64 atoms): 74 s on one H100."]}